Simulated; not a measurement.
{"material": "amorphous Ba₀.₇Nb₀.₃O₁.₄₅ on GaN", "family": "amorphous insulators on GaN and silicon carbide", "design": {"channel": "GaN", "host": "Ba", "guest": "Nb", "share": 0.3, "nitrogen": 0}, "what": "one cell of amorphous Ba₀.₇Nb₀.₃O₁.₄₅", "formula": "Ba28Nb12O58", "method": "Quenched from the melt with the learned potential PET-MAD, which also gave the vibrations, and relaxed with its cell in r²SCAN (our DFT code). The gap with vibrations is from one snapshot, so its difference from the gap at rest is noisy. A gap is at Γ. It passes over one filled level for every 20 anions, and up to as many empty ones that are spread over fewer than ten atoms. Our DFT code is version 0.2.0, and VASP is version 6.6.1, in our patched build r10. PET-MAD gives forces in two ways, as the gradient of its energy and by a quicker direct prediction, which needn't agree with it. This cell was quenched with the gradient, and the glasses in the method's own check against measurements with the direct forces. The optical permittivity is from r²SCAN in VASP.", "check_against_measurements": {"summary": "Barriers for holes were compared with 18 photoemission values from three groups, mostly of simple oxides on GaN. A change of insulator within one group's values was 0.63 eV off, against 1.03 eV for predicting no change, but among the metal oxides alone it was hardly better than predicting no change. Barriers for electrons failed the same check (1.6 eV off, no better than no change), and oxynitrides, the interface's own dipole and the other properties are unchecked.", "properties": {"barrier for holes": {"bar": "missed, with an error in a change of 0.63 eV, where 0.5 was allowed and predicting no change gives 1.03", "least_change_taken_as_resolved": "0.65 eV"}}, "failed": {"barrier for electrons": "an error in a change of 1.63 eV, against a bar of 0.50 and 1.60 for predicting no change"}}, "known_limit": "Against 12 measured cases on GaN and SiC, ten of this method's conduction edges were within about 0.8 eV, as often high as low. MgO's was about 3 eV too low, and that of an oxide of Al and Ti 1.5 eV too high. So a change in the barrier for electrons between insulators was no better than predicting none.", "caveats": ["By our own rule, a cell is partly crystallised if its cations' strongest Bragg peak is over half a perfect crystal's. Glassy ones have 0.15 to 0.4 of it, and some lie between.", "The hybrid's gaps of these glasses can miss those of real films by about 2 eV either way. Silica's is 9.9 eV against a measured 8.9 (Afanas'ev and Stesmans, 2000), and MgO's barriers on GaN are 2.3 eV for holes and 0.1 for electrons, against a measured 1.2 and 2.8 (Supardan and colleagues, 2019)."], "quench_ps": 13.8, "partly_crystallised": false, "density_g_cm3": 4.31, "optical_permittivity_zz": 3.028, "gap_ev": {"r2scan": 2.83, "hse06": 3.629, "dielectric_dependent_pbe0": 4.983, "dielectric_dependent_pbe0_with_vibrations": 4.894}, "cations": {"Ba": {"anions_around": 5.929, "median_bond_angstrom": 2.753}, "Nb": {"anions_around": 4.25, "median_bond_angstrom": 1.858}}, "largest_force_left_ev_angstrom": 0.034, "structure_from_learned_potential": {"lattice_angstrom": [[13.197, 0.0, 0.0], [0.0, 13.197, 0.0], [0.0, 0.0, 13.197]], "sites_fractional": [["O", 0.7967, 0.0548, 0.7464], ["Nb", 0.3468, 0.8831, 0.5338], ["O", 0.9467, 0.869, 0.1927], ["O", 0.0115, 0.836, 0.4304], ["Ba", 0.3548, 0.4831, 0.8457], ["Nb", 0.8783, 0.8156, 0.4754], ["O", 0.6393, 0.205, 0.822], ["Ba", 0.6651, 0.4154, 0.7596], ["O", 0.7614, 0.2385, 0.6354], ["O", 0.3214, 0.3329, 0.9805], ["Ba", 0.9087, 0.2029, 0.0351], ["O", 0.0907, 0.2172, 0.0936], ["Nb", 0.8696, 0.8707, 0.0767], ["O", 0.2281, 0.5937, 0.0546], ["O", 0.1992, 0.7309, 0.2413], ["Ba", 0.6335, 0.6127, 0.5401], ["Ba", 0.0952, 0.8438, 0.6262], ["Ba", 0.9462, 0.1675, 0.6938], ["O", 0.76, 0.408, 0.3496], ["Ba", 0.2444, 0.412, 0.121], ["O", 0.2997, 0.8839, 0.6664], ["O", 0.9792, 0.5205, 0.8685], ["Nb", 0.4508, 0.3933, 0.6016], ["Ba", 0.5813, 0.4698, 0.2712], ["O", 0.6021, 0.3323, 0.1075], ["O", 0.9169, 0.7742, 0.9859], ["O", 0.7751, 0.5216, 0.6359], ["O", 0.2343, 0.5108, 0.4217], ["O", 0.6565, 0.5507, 0.1014], ["Nb", 0.6047, 0.6909, 0.7953], ["Nb", 0.6404, 0.4324, 0.0212], ["O", 0.8608, 0.677, 0.4585], ["Ba", 0.848, 0.5865, 0.0053], ["O", 0.3825, 0.013, 0.5007], ["O", 0.5527, 0.1029, 0.3796], ["O", 0.4699, 0.3403, 0.7326], ["O", 0.8722, 0.5577, 0.2055], ["O", 0.1616, 0.3929, 0.8151], ["O", 0.0752, 0.0411, 0.6108], ["Nb", 0.3465, 0.4332, 0.363], ["Ba", 0.8406, 0.8659, 0.8036], ["Ba", 0.1569, 0.4012, 0.5652], ["Ba", 0.3925, 0.1342, 0.6765], ["O", 0.2302, 0.198, 0.5626], ["O", 0.7403, 0.817, 0.1081], ["O", 0.4016, 0.729, 0.1433], ["Nb", 0.2638, 0.7147, 0.1164], ["O", 0.4588, 0.3377, 0.342], ["Ba", 0.077, 0.2492, 0.2755], ["Ba", 0.6003, 0.9586, 0.4746], ["O", 0.6835, 0.7616, 0.7058], ["O", 0.2472, 0.8226, 0.4554], ["O", 0.8839, 0.8444, 0.6104], ["O", 0.9799, 0.4387, 0.3687], ["O", 0.352, 0.1126, 0.8607], ["O", 0.5356, 0.5919, 0.7226], ["O", 0.9868, 0.3874, 0.6803], ["Ba", 0.4072, 0.6886, 0.3464], ["Ba", 0.6172, 0.2552, 0.4434], ["O", 0.0981, 0.6168, 0.5789], ["O", 0.7629, 0.4055, 0.958], ["O", 0.4598, 0.8007, 0.5147], ["Ba", 0.8465, 0.3918, 0.5345], ["O", 0.5407, 0.4411, 0.9237], ["O", 0.2717, 0.6788, 0.8023], ["Nb", 0.6905, 0.1406, 0.7117], ["O", 0.4308, 0.4992, 0.4701], ["Ba", 0.4786, 0.2312, 0.9418], ["Nb", 0.1231, 0.1281, 0.5111], ["O", 0.2238, 0.8118, 0.0242], ["Nb", 0.0243, 0.3967, 0.8155], ["O", 0.3727, 0.5118, 0.2499], ["O", 0.8687, 0.9952, 0.0122], ["O", 0.3253, 0.4581, 0.6469], ["Ba", 0.929, 0.6266, 0.6712], ["O", 0.1489, 0.0825, 0.378], ["Ba", 0.576, 0.7246, 0.0565], ["O", 0.0236, 0.227, 0.5058], ["Ba", 0.1058, 0.6864, 0.9], ["O", 0.9068, 0.3268, 0.1905], ["O", 0.7706, 0.873, 0.4063], ["O", 0.4264, 0.2745, 0.5344], ["O", 0.9865, 0.2682, 0.8654], ["O", 0.59, 0.4158, 0.5723], ["Ba", 0.1123, 0.9033, 0.2862], ["Ba", 0.2905, 0.6408, 0.6172], ["Ba", 0.3406, 0.8475, 0.8564], ["Ba", 0.7578, 0.7125, 0.277], ["O", 0.5197, 0.7739, 0.8744], ["Ba", 0.1966, 0.2045, 0.9251], ["O", 0.6901, 0.6361, 0.8932], ["O", 0.5935, 0.6524, 0.3361], ["O", 0.5905, 0.0842, 0.6311], ["Nb", 0.8767, 0.4349, 0.2732], ["Ba", 0.3731, 0.1618, 0.368], ["O", 0.0056, 0.7806, 0.7743], ["Ba", 0.0812, 0.6264, 0.3914], ["O", 0.2518, 0.329, 0.3164]]}, "structure_after_r2scan": {"lattice_angstrom": [[13.237, 0.301, -0.099], [0.301, 12.63, -0.439], [-0.099, -0.439, 13.591]], "sites_fractional": [["O", 0.8141, 0.0594, 0.7547], ["Nb", 0.3347, 0.8754, 0.533], ["O", 0.9504, 0.9317, 0.1858], ["O", 0.9946, 0.8042, 0.4277], ["Ba", 0.3485, 0.5078, 0.8653], ["Nb", 0.8691, 0.771, 0.4753], ["O", 0.6768, 0.2231, 0.845], ["Ba", 0.6769, 0.4258, 0.7455], ["O", 0.7539, 0.2296, 0.6387], ["O", 0.3393, 0.3424, 0.9718], ["Ba", 0.826, 0.2182, 0.9909], ["O", 0.1639, 0.2633, 0.1036], ["Nb", 0.8653, 0.8943, 0.0831], ["O", 0.2592, 0.6034, 0.0378], ["O", 0.2127, 0.7374, 0.2255], ["Ba", 0.608, 0.5996, 0.5347], ["Ba", 0.081, 0.834, 0.6239], ["Ba", 0.9451, 0.1762, 0.6819], ["O", 0.768, 0.3945, 0.3326], ["Ba", 0.272, 0.4143, 0.1298], ["O", 0.2849, 0.8939, 0.6591], ["O", 0.9815, 0.5346, 0.8793], ["Nb", 0.4431, 0.3871, 0.6095], ["Ba", 0.5774, 0.4423, 0.2546], ["O", 0.6249, 0.3306, 0.0751], ["O", 0.9304, 0.7959, 0.996], ["O", 0.773, 0.526, 0.6239], ["O", 0.2345, 0.4835, 0.449], ["O", 0.6439, 0.5727, 0.0876], ["Nb", 0.6003, 0.7211, 0.7858], ["Nb", 0.6423, 0.4476, 0.0044], ["O", 0.864, 0.6279, 0.4352], ["Ba", 0.845, 0.6129, 0.0063], ["O", 0.3831, 0.0017, 0.5006], ["O", 0.5727, 0.091, 0.4272], ["O", 0.4739, 0.3044, 0.7192], ["O", 0.8563, 0.5358, 0.1814], ["O", 0.159, 0.3896, 0.8171], ["O", 0.0373, 0.0277, 0.5621], ["Nb", 0.3559, 0.4142, 0.3896], ["Ba", 0.8339, 0.8702, 0.8156], ["Ba", 0.1694, 0.3894, 0.5983], ["Ba", 0.3818, 0.1256, 0.6744], ["O", 0.1992, 0.175, 0.6004], ["O", 0.7566, 0.8121, 0.1192], ["O", 0.4177, 0.7447, 0.144], ["Nb", 0.2818, 0.7313, 0.1069], ["O", 0.4854, 0.328, 0.3655], ["Ba", 0.0961, 0.2399, 0.2584], ["Ba", 0.6017, 0.9335, 0.5212], ["O", 0.6449, 0.7999, 0.6896], ["O", 0.2359, 0.8134, 0.4529], ["O", 0.8729, 0.7983, 0.6092], ["O", 0.9893, 0.4228, 0.3269], ["O", 0.3509, 0.0943, 0.8524], ["O", 0.5457, 0.6011, 0.7259], ["O", 0.9803, 0.3921, 0.6935], ["Ba", 0.4041, 0.6905, 0.3365], ["Ba", 0.6539, 0.2497, 0.4541], ["O", 0.0794, 0.6086, 0.5797], ["O", 0.7661, 0.4287, 0.9428], ["O", 0.4454, 0.7794, 0.5244], ["Ba", 0.8787, 0.4258, 0.5053], ["O", 0.5447, 0.4548, 0.9086], ["O", 0.2609, 0.6947, 0.796], ["Nb", 0.6987, 0.1423, 0.7287], ["O", 0.4261, 0.5032, 0.5031], ["Ba", 0.4848, 0.2326, 0.9133], ["Nb", 0.1111, 0.1263, 0.5039], ["O", 0.2382, 0.8339, 0.0241], ["Nb", 0.022, 0.3996, 0.8249], ["O", 0.3795, 0.4991, 0.2843], ["O", 0.8229, 0.0051, 0.0071], ["O", 0.3356, 0.4656, 0.6786], ["Ba", 0.9273, 0.619, 0.6945], ["O", 0.1619, 0.0805, 0.3792], ["Ba", 0.5793, 0.7623, 0.045], ["O", 0.0225, 0.2436, 0.4973], ["Ba", 0.1095, 0.7095, 0.9043], ["O", 0.8984, 0.2943, 0.1627], ["O", 0.7553, 0.8342, 0.4199], ["O", 0.3694, 0.2947, 0.5269], ["O", 0.9796, 0.2717, 0.8693], ["O", 0.5824, 0.3975, 0.5794], ["Ba", 0.0996, 0.8947, 0.3052], ["Ba", 0.2928, 0.6398, 0.6174], ["Ba", 0.3302, 0.8825, 0.8517], ["Ba", 0.7372, 0.6866, 0.2716], ["O", 0.509, 0.7955, 0.8731], ["Ba", 0.2023, 0.2127, 0.931], ["O", 0.7103, 0.6928, 0.8715], ["O", 0.5846, 0.6258, 0.3403], ["O", 0.5908, 0.0671, 0.6817], ["Nb", 0.8752, 0.4122, 0.2463], ["Ba", 0.3981, 0.1434, 0.3718], ["O", 0.0036, 0.7985, 0.7805], ["Ba", 0.0873, 0.6016, 0.3975], ["O", 0.2786, 0.309, 0.3212]]}, "run_times": ["r²SCAN and HSE06 on the channel's crystal in our DFT code (4 atoms): 11 s on 16 vCPUs (Intel Xeon).", "melt and quench of the insulator on the channel with PET-MAD, 10 runs (275 atoms): 850 to 1,820 s each on 16 vCPUs (AMD EPYC, Intel Xeon).", "r²SCAN relaxation of the stack in our DFT code, 10 runs (365 atoms): 582 to 1,491 s each on 16 vCPUs (Intel Xeon).", "melt, quench and vibrations of the glass with PET-MAD, on its energy's gradient, 6 runs (98 atoms): 3,150 to 3,207 s each on 4 vCPUs (AMD EPYC).", "r²SCAN relaxation of the glass in our DFT code, 6 runs (98 atoms): 204 to 1,724 s each on 16 vCPUs (AMD EPYC, Intel Xeon).", "levels of the glass in our DFT code, once with HSE06 and twice with dielectric-dependent PBE0, 6 runs (98 atoms): 315 to 593 s each on 16 vCPUs (AMD EPYC)."]}